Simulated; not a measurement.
{"formula": "BiTeCl", "space_group": "P3m1", "property": "band gap", "method": {"name": "HSE06, without phonons or spin–orbit coupling, but for the values that name the coupling", "program": "dft", "known_error": "In our tests on 56 compounds of Tl, Pb or Bi, HSE06 without spin–orbit coupling missed the measured gap by 0.5 eV on average, and was usually too wide."}, "notes": ["HSE06's band edges were sought on its k-mesh, at points where the ground state's bands lie at or near their edges, and where its own levels pointed to a narrower gap. So a place that symmetry doesn't fix is usually taken from those bands, and is only rough.", "The change that spin–orbit coupling makes to the gap is from HSE06 made self-consistent with it.", "The gap with the coupling is the one to compare with measurement.", "In our tests on 16 gaps under 4 eV, HSE06 with the coupling was 0.2 eV narrower than measured on average, and it can be 1 eV narrower in an ionic crystal.", "Coordinates of k are in the reciprocal axes of the conventional cell."], "values": {"band_gap_eV": 1.87, "gap_type": "indirect, but nearly direct", "valence_top_at": "near k = (0.04, 0.01, 0.5)", "conduction_bottom_at": "A", "least_direct_gap_eV": 1.89, "least_direct_gap_at": "A", "band_gap_with_spin_orbit_eV": 0.8, "gap_type_with_spin_orbit": "indirect", "least_direct_gap_with_spin_orbit_eV": 0.83}, "measured": ["Measured on BiTeCl (P63mc): band gap 0.77 eV (an absorption edge that doping may raise slightly, at 5 K, by infrared transmission, on thin flakes).", "Measured on BiTeCl (polar hexagonal layered, P63mc): band gap 0.7 eV (optical spectroscopy)."], "structure": {"cell": {"a": 4.253, "c": 6.316}, "sites": [["Bi", "1a", 0, 0, 0], ["Te", "1b", "1/3", "2/3", 0.2765], ["Cl", "1c", "2/3", "1/3", 0.7341]], "relaxed_in": "r²SCAN+rVV10", "starting_structure": "a calculated one from the Alexandria database"}, "ground_state": {"method": "r²SCAN+rVV10", "program": "dft", "energy_above_hull_meV_per_atom": 0, "band_gap_eV": 1.55, "band_gap_with_spin_orbit_eV": 0.63, "magnetic_order": "none"}, "notes_on_the_results": {"notes": ["At their nearest, the two edges' k-points lie 0.07 Å⁻¹ apart."]}, "run_times": {"this_property": ["HSE06 single point with band energies, 2 runs (3 atoms): 10 s (108 k-points, bands at 2 k-points) and 11 s (36 k-points, bands at 4 k-points) on 16 vCPUs (Intel Xeon).", "HSE06+SOC single point with band energies (3 atoms, 36 k-points, bands at 4 k-points): 58 s on 16 vCPUs (Intel Xeon).", "Together these used 21 vCPU-minutes."]}}